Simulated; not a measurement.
{"formula": "V2WO6", "space_group": "P4_2/mnm", "property": "surface energy and band edges", "of": {"face": "(1 1 0)", "termination": "3 O, with V4W2O6 at 1.31 Å beneath it as cut"}, "method": {"name": "r²SCAN+U (U = 1 eV on V and 3 eV on W) on a slab", "program": "dft", "known_error": "Magnets with a gap are untested, and on ten faces of other crystals ionisation energies were on average 0.8 eV too low in r²SCAN and 0.4 eV off in HSE06, and up to 1.7 and 1.1 too low. No slab in those tests had a U."}, "notes": ["The slab was started in the crystal's magnetic order, and no other was tried at the face.", "The band edges are the crystal's own, and leave out the face's states in the gap.", "The moments are sizes, for each element's outermost atoms, however deep those lie. Each is within a sphere whose radius is about 0.4 of its atom's shortest bond, so a change in that bond at the face changes the value by that alone.", "The cut breaks 6.8 V–O (1.98 Å) and 3.4 W–O (1.91 Å) bonds per nm², for the two new faces together.", "The slab is bare and stoichiometric. A learned potential (PET-OMat) chose its cut and starting positions, from which r²SCAN+U relaxed it, with its middle held. A reconstruction may have been missed.", "The values leave out spin–orbit coupling.", "The remaining notes are on the crystal's structure and ground state.", "In our tests on oxides, the gap in r²SCAN with a U missed measured ones by 0.5 eV on average, and was about as often too wide as too narrow.", "r²SCAN+U can choose the wrong magnetic order, or give one to a crystal that really has none."], "caution": "Some of these results are doubtful; see the notes after them.", "values": {"surface_energy_J_per_m2": 1.02, "ionisation_energy_eV": 6.09, "electron_affinity_eV": 5.12, "gap_at_face_eV": 0.56, "filled_surface_states_above_valence_top_eV": 0.41, "tensile_surface_stress_averaged_over_directions_N_per_m": 1.3, "outer_atoms_move_out_from_slab_middle_A": {"O": {"least": -0.1, "greatest": 0.01}}, "moment_within_spheres_of_topmost_atoms_μB": {"V": {"least": 0.73, "greatest": 1.51}}, "their_moment_within_spheres_in_the_crystal_μB": {"V": 1.51}}, "structure": {"cell": {"a": 4.627, "c": 8.962}, "sites": [["V", "4e", 0, 0, 0.3346], ["W", "2a", 0, 0, 0], ["O", "4f", 0.2924, 0.2924, 0], ["O", "8j", 0.3025, 0.3025, 0.3408]], "relaxed_in": "r²SCAN+U (U = 1 eV on V and 3 eV on W)", "starting_structure": "a measured one from the Crystallography Open Database", "slab": {"atoms": 108, "thickness_A": 19.6, "surface_cell": {"a": 6.54, "b": 8.96, "gamma": 90.0}}}, "ground_state": {"method": "r²SCAN+U", "program": "dft", "energy_above_hull_meV_per_atom": 0, "magnetic_order": "antiferromagnetic"}, "notes_on_the_results": {"notes": ["A calculation of the band edges in HSE06 failed.", "The surface stress isn't converged with thickness: a thinner slab gives 2.0 N/m.", "In the slab's middle, the orbitals that have a U started from the crystal's own filling. Near its faces they went on from a thinner slab's, which had started from that too. The free atoms were slightly shaken. Some or all of the outer V and W ions ended in another filling than the crystal's. The outer ions' other fillings weren't searched, and one may lie lower."]}, "run_times": {"this_property": ["The learned potential PET-OMat, first guess at the structure, which DFT may not use (18 atoms): 9 s on 4 vCPUs (Intel Xeon).", "The learned potential PET-OMat, screening and relaxations of candidate slabs, 4 runs: from 64 s (at most 96 atoms, 1 face) to 4.7 min (at most 200 atoms, 3 faces) on 16 vCPUs (AMD EPYC), summing to 11 min.", "r²SCAN+U relaxation in a fixed cell, 8 runs (spin-polarised): from 3.4 min (18 atoms, 196 k-points, 5 steps) to 76 min (90 atoms, 15 k-points, cell with vacuum, 9 steps) on 16 vCPUs (AMD EPYC), summing to 3.9 h.", "r²SCAN+U relaxation in a fixed cell (108 atoms, 12 k-points, spin-polarised, cell with vacuum, 12 steps): 91 min on 32 vCPUs (AMD EPYC).", "r²SCAN+U single point, 3 runs (18 atoms, spin-polarised): from 34 s (196 k-points) to 1.8 min (220 k-points) on 4 vCPUs (AMD EPYC), summing to 3.6 min.", "r²SCAN+U single point, 7 runs (spin-polarised, cell with vacuum): from 75 s (36 atoms, 16 k-points) to 9.7 min (72 atoms, 20 k-points) on 16 vCPUs (AMD EPYC), summing to 28 min.", "r²SCAN+U single point, 2 runs (spin-polarised, cell with vacuum): 9.3 min (90 atoms, 28 k-points) and 14 min (108 atoms, 20 k-points) on 32 vCPUs (AMD EPYC).", "r²SCAN+U single point with band energies, 2 runs (spin-polarised, cell with vacuum): 26 min (90 atoms, 28 k-points, bands at 29 k-points) and 46 min (108 atoms, 20 k-points, bands at 20 k-points) on 32 vCPUs (Intel Xeon).", "r²SCAN+U single point with band energies, 2 runs (18 atoms, bands at 1 k-point, spin-polarised): 18 s (75 k-points) and 30 s (128 k-points) on 4 vCPUs (AMD EPYC).", "r²SCAN+U single point with band energies (54 atoms, 49 k-points, bands at 38 k-points, spin-polarised, cell with vacuum): 11 min on 16 vCPUs (AMD EPYC).", "HSE06 single point with band energies (18 atoms, 75 k-points, bands at 3 k-points, spin-polarised): 3.1 min on 16 vCPUs (AMD EPYC).", "HSE06 single point, with its SCF unconverged (72 atoms, 6 k-points, spin-polarised, cell with vacuum): 12 min on 16 vCPUs (AMD EPYC).", "HSE06 single point, unfinished (72 atoms, 6 k-points, spin-polarised, cell with vacuum): 20 h on 16 vCPUs (AMD EPYC).", "HSE06 single point, 2 runs (spin-polarised, cell with vacuum): 58 min (36 atoms, 16 k-points) and 72 min (54 atoms, 8 k-points) on 16 vCPUs (AMD EPYC).", "Together these used 535 vCPU-hours.", "These runs were for 3 cuts of its faces together."]}}